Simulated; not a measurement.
{"material": "amorphous Si₅₈Al₂₄La₉Ta₉ oxynitride with 27% N", "family": "silicate, aluminate and oxynitride glasses", "design": {"Al": 24, "Mg": 0, "Sr": 0, "La": 9, "Y": 0, "Sc": 0, "Ta": 9, "Ti": 0, "nitrogen": 27}, "nominal_atomic_percent": {"Si": 21.83, "Al": 9.04, "La": 3.39, "Ta": 3.39, "O": 45.52, "N": 16.84}, "method": "A learned potential (a NEP fitted to r²SCAN) cooled 16 melts of about 399 atoms from 3852 K at 7 K/ps in LAMMPS. Anions were kept from pairing in the melts, and any percentage of N in the name is of the anions. The densities and neighbours are the potential's, at 300 K, over the 16 that stayed amorphous. The mean coordination counts the anions around a cation, which lie within 2.4 Å of Al, 3.2 Å of La, 2.1 Å of Si and 2.6 Å of Ta, or 0.1 Å more for nitrogen. The neighbours are counted in the same way. The rest are means over small cells, which the potential quenched faster. r²SCAN in the DFT code relaxed the atoms without spin, in a cell whose volume the potential had set, and HSE06 was run on the result. A gap lies between a cell's highest filled and lowest empty levels at Γ, so tail and defect states count. The formation energy is from the elements' crystals and O₂ and N₂ molecules, with no correction. The quench is many orders of magnitude faster than any real melt's, and the glass has no hydrogen or pores, so a deposited film may be denser or lighter. This composition may crystallise, unmix or lose nitrogen when it is really melted.", "check_against_measurements": {"summary": "This method's density was compared with 56 measurements on bulk silicate, aluminate and oxynitride glasses, of which 23 were new after the potential's last refit. It was 4% low on average and 11% low at worst, in the only glass with Ta, and a change between two glasses was off by 3.7% (root mean square). Only one glass had Ti, and every one with nitrogen also had Mg, Sr, Sc, Y or La. The number density is the same quantity over the known mean mass, so it has the same errors. No deposited film was compared, and nor was any gap, formation energy or coordination number.", "properties": {"density": {"bar": "met", "least_change_taken_as_resolved": "8%"}, "number density": {"bar": "met", "least_change_taken_as_resolved": "8%"}}}, "density_g_per_cm3": {"mean": 3.637, "standard_error": 0.01}, "atoms_per_nm3": {"mean": 75.359, "standard_error": 0.174}, "mean_coordination": {"mean": 4.422, "standard_error": 0.01}, "formation_energy_ev_per_atom": {"mean": -2.472, "standard_error": 0.019}, "r2scan_gap_ev": {"mean": 3.031, "standard_error": 0.224}, "hse06_gap_ev": {"mean": 4.036, "standard_error": 0.227}, "each_glass_density_g_per_cm3": [3.687, 3.632, 3.713, 3.633, 3.655, 3.663, 3.639, 3.576, 3.577, 3.661, 3.621, 3.634, 3.66, 3.623, 3.575, 3.638], "neighbours": {"Al": {"O": {"number": 3.076, "distance_angstrom": 1.804}, "N": {"number": 1.083, "distance_angstrom": 1.887}}, "La": {"O": {"number": 5.783, "distance_angstrom": 2.619}, "N": {"number": 1.373, "distance_angstrom": 2.702}}, "Si": {"O": {"number": 2.546, "distance_angstrom": 1.643}, "N": {"number": 1.458, "distance_angstrom": 1.725}}, "Ta": {"O": {"number": 3.069, "distance_angstrom": 2.01}, "N": {"number": 2.005, "distance_angstrom": 2.01}}}, "small_cells": {"asked": 6, "relaxed": 6, "with_hse06": 6, "whose_relaxation_ended_early": 0, "with_crystalline_order": 0}, "run_times": ["a learned potential's quench at 7 K/ps in LAMMPS, 4 melts to a run, 4 runs (398 to 399 atoms): 3,534 to 5,071 s each on 4 vCPUs (AMD EPYC).", "a learned potential's quench of 6 small cells in LAMMPS (80 atoms): 227 s on 4 vCPUs (AMD EPYC).", "r²SCAN relaxation, 6 runs (79 to 80 atoms): 36 to 95 s each on 16 vCPUs (Intel Xeon).", "r²SCAN single point, 6 runs (79 to 80 atoms): 11 to 16 s each on 16 vCPUs (Intel Xeon).", "HSE06 single point, 6 runs (79 to 80 atoms): 17 to 39 s each on 16 vCPUs (Intel Xeon)."]}